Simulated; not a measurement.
{"formula": "ScPtZn", "space_group": "Cmcm", "property": "plasma frequency and Fermi velocity", "method": {"name": "r²SCAN", "program": "The DFT code and BoltzTraP2 26.3.1", "known_error": "In our tests on 28 metals, its plasma frequencies missed the measured ones by 13% in the median and were mostly too high, most of all in the magnets Fe and FeSn, at 1.7 and 2.6 times the measured."}, "notes": ["BoltzTraP2 interpolated the bands from 345 irreducible k-points. The sums over the Fermi surface are at 300 K, without spin–orbit coupling. The plasma frequency is Drude's, unscreened. All electrons are taken to have one mean free path λ, which isn't calculated. Correlations that make electrons heavier are left out."], "caution": "The crystal's structure or ground state is in some doubt; see the notes after the results.", "values": {"plasma_frequency_eV": 4.86, "rms_fermi_velocity_1e5_m_per_s": 5.92, "resistivity_times_mean_free_path_1e-16_ohm_m2": 13.7, "lowest_plasma_frequency_eV": 3.77, "highest_plasma_frequency_eV": 6.09, "resistivity_times_mean_free_path_along_best_axis_1e-16_ohm_m2": 10.0, "resistivity_times_mean_free_path_along_worst_axis_1e-16_ohm_m2": 19.1}, "structure": {"cell": {"a": 4.226, "b": 9.267, "c": 5.241}, "sites": [["Sc", "4c", 0, 0.2896, 0.25], ["Pt", "4c", 0, 0.5989, 0.25], ["Zn", "4a", 0, 0, 0]], "relaxed_in": "r²SCAN", "starting_structure": "a calculated one from the Materials Project"}, "ground_state": {"method": "r²SCAN", "program": "dft", "energy_above_hull_meV_per_atom": 0, "magnetic_order": "none"}, "notes_on_the_results": {"notes": ["The plasma frequency is 6.09 eV along a, 4.43 along c and 3.77 along b, with a root mean square of 4.86.", "The resistivity times λ is 10.0 × 10⁻¹⁶ Ω m² along a, 14.8 along c and 19.1 along b, with a harmonic mean of 13.7.", "The remaining notes are on the crystal's structure and ground state.", "Learned potentials relaxed some other structures of this formula and put them higher, and DFT didn't calculate them, so one may still be lower."]}, "run_times": {"this_property": ["r²SCAN single point with band energies (6 atoms, 480 k-points, bands at 136 k-points): 13 s on 4 vCPUs (AMD EPYC).", "r²SCAN single point with band energies, 2 runs (6 atoms, 480 k-points): 7 s (bands at 345 k-points) and 9 s (bands at 320 k-points) on 16 vCPUs.", "BoltzTraP2, band interpolation and Boltzmann transport, 2 runs (6 atoms): 8 s (6 bands, 345 irreducible k-points) and 13 s (5 bands, 136 irreducible k-points) on 4 vCPUs (Intel Xeon).", "Together these used 6.5 vCPU-minutes."]}}